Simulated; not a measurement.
{"formula": "Ti6Sn2Sb", "space_group": "P-62m", "property": "Mössbauer parameters", "of": {"nucleus": "121Sb"}, "method": {"name": "r²SCAN", "program": "dft", "known_error": "In our tests its isomer shifts missed 16 measured ones by 0.5 mm/s on average, and its quadrupole couplings missed 83 measured ones of various elements, three of them Sb's, by 10% in the median."}, "notes": ["The parameters are for atoms at rest. Velocities are for the γ ray of 37.13 keV. The coupling is eQVzz, for the ground level's tabulated quadrupole moment Q of −543 mb (Stone, IAEA, INDC(NDS)-0833, 2021).", "The isomer shift is against InSb, from the density at the nucleus by a straight line that is fitted to the measured shifts of 16 sites. In our tests that line put InSb itself at +0.47 mm/s, and not at zero. How well it ranks similar crystals hasn't been tested.", "Spin–orbit coupling is left out, which can move the gradients at and beside Sn and Sb. In our tests it moved some heavy elements' by next to nothing, and Bi's in Bi₂Se₃ by over half."], "structure": {"cell": {"a": 7.312, "c": 3.69}, "sites": [["Ti", "3f", 0.2623, 0, 0], ["Ti", "3g", 0.6016, 0, 0.5], ["Sn", "2c", "1/3", "2/3", 0], ["Sb", "1b", 0, 0, 0.5]], "relaxed_in": "r²SCAN", "starting_structure": "a calculated one from the Alexandria database"}, "values": {"sites": {"Sb": {"isomer_shift_mm_per_s": 2.25, "quadrupole_coupling_mm_per_s": 3.09, "Vzz_1e21_V_per_m2": -7.04, "asymmetry": 0, "Vzz_axis": "along c"}}}, "ground_state": {"method": "r²SCAN", "program": "dft", "energy_above_hull_meV_per_atom": 66, "magnetic_order": "none"}, "notes_on_the_results": {"notes": ["By Löwdin's projections, Sb's valence shell holds 1.48 s and 3.90 p electrons, of which the p orbital along the axis of Vzz holds 1.27 electrons, and the two across it 1.31 each on average. These counts move charge from anions to cations, so they compare only between sites with like neighbours, and to about 0.03 electron. In our tests an imbalance of under 0.2 electron followed the gradient poorly. In a few test crystals an s electron was worth about −19 mm/s of shift, and a p electron +1."]}, "run_times": {"this_property": ["r²SCAN single point with electric field gradients (9 atoms, 2,662 k-points): 19 s on 16 vCPUs (AMD EPYC).", "r²SCAN single point with electric field gradients (9 atoms, 1,377 k-points): 28 s on 4 vCPUs (AMD EPYC).", "r²SCAN single point (9 atoms, 686 k-points): 28 s on 4 vCPUs (AMD EPYC).", "Together these used 8.8 vCPU-minutes."]}}